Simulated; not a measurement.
{"formula": "Na2ScInSi4O12", "space_group": "C2", "property": "electric field gradients and quadrupole couplings", "method": {"name": "r²SCAN", "program": "dft", "known_error": "In our tests on 74 crystals, 83 quadrupole couplings of various elements lay typically 10% from the measured ones, and within 25% four times in five, though small ones can be far off."}, "notes": ["The gradients are for atoms at rest. Vzz is the tensor's principal value of largest size. A coupling is the size of eQVzz/h, for the isotope's tabulated quadrupole moment Q (Stone, IAEA, INDC(NDS)-0833, 2021). A site's number counts its element's sites in the structure's order.", "Spin–orbit coupling is left out, which can move the gradients at and beside In. In our tests it moved some heavy elements' by next to nothing, and Bi's in Bi₂Se₃ by over half.", "The remaining notes are on the crystal's structure and ground state.", "The gap in r²SCAN is typically 20 to 30% too narrow, by our tests."], "values": {"sites": {"Na1": {"Vzz_1e21_V_per_m2": 1.45, "asymmetry": 0.71, "isotope": "23Na", "quadrupole_coupling_size_MHz": 3.65, "highest_NQR_line_MHz": 1.98}, "Na2": {"Vzz_1e21_V_per_m2": 1.36, "asymmetry": 0.59, "isotope": "23Na", "quadrupole_coupling_size_MHz": 3.42, "highest_NQR_line_MHz": 1.81}, "Sc": {"Vzz_1e21_V_per_m2": 1.16, "asymmetry": 0.26, "isotope": "45Sc", "quadrupole_coupling_size_MHz": 6.17, "highest_NQR_line_MHz": 1.31}, "In": {"Vzz_1e21_V_per_m2": 2.0, "asymmetry": 0.57, "Vzz_axis": "along c", "isotope": "115In", "quadrupole_coupling_size_MHz": 37.4, "highest_NQR_line_MHz": 6.07}, "Si1": {"Vzz_1e21_V_per_m2": -3.19, "asymmetry": 0.07}, "Si2": {"Vzz_1e21_V_per_m2": -3.27, "asymmetry": 0.11}, "O1": {"Vzz_1e21_V_per_m2": 5.17, "asymmetry": 0.75, "isotope": "17O", "quadrupole_coupling_size_MHz": 3.2, "highest_NQR_line_MHz": 0.882}, "O2": {"Vzz_1e21_V_per_m2": 5.44, "asymmetry": 0.68, "isotope": "17O", "quadrupole_coupling_size_MHz": 3.37, "highest_NQR_line_MHz": 0.938}, "O3": {"Vzz_1e21_V_per_m2": 5.06, "asymmetry": 0.17, "isotope": "17O", "quadrupole_coupling_size_MHz": 3.13, "highest_NQR_line_MHz": 0.935}, "O4": {"Vzz_1e21_V_per_m2": 7.32, "asymmetry": 0.17, "isotope": "17O", "quadrupole_coupling_size_MHz": 4.53, "highest_NQR_line_MHz": 1.35}, "O5": {"Vzz_1e21_V_per_m2": 8.87, "asymmetry": 0.13, "isotope": "17O", "quadrupole_coupling_size_MHz": 5.49, "highest_NQR_line_MHz": 1.64}, "O6": {"Vzz_1e21_V_per_m2": 8.91, "asymmetry": 0.14, "isotope": "17O", "quadrupole_coupling_size_MHz": 5.52, "highest_NQR_line_MHz": 1.65}}}, "structure": {"cell": {"a": 9.902, "b": 9.09, "c": 5.367, "beta": 107.36}, "sites": [["Na", "2a", 0, 0, 0], ["Na", "2b", 0, 0.3958, 0.5], ["Sc", "2a", 0, 0.5921, 0], ["In", "2b", 0, 0.8019, 0.5], ["Si", "4c", 0.2086, 0.1119, 0.5027], ["Si", "4c", 0.2081, 0.2856, 0.0015], ["O", "4c", 0.119, 0.6176, 0.3952], ["O", "4c", 0.12, 0.7777, 0.9053], ["O", "4c", 0.1386, 0.4453, 0.9386], ["O", "4c", 0.1442, 0.9516, 0.4319], ["O", "4c", 0.149, 0.1897, 0.7276], ["O", "4c", 0.1514, 0.2083, 0.2297]], "relaxed_in": "r²SCAN", "starting_structure": "a calculated one from the Materials Project"}, "ground_state": {"method": "r²SCAN", "program": "dft", "energy_above_hull_meV_per_atom": 2, "magnetic_order": "none"}, "notes_on_the_results": {"notes": ["By Löwdin's projections, In's p orbital along the axis of Vzz holds 0.40 electrons, and the two across it 0.39 each on average. These counts move charge from anions to cations, so they compare only between sites with like neighbours, and to about 0.03 electron. In our tests an imbalance of under 0.2 electron followed the gradient poorly."]}, "run_times": {"this_property": ["r²SCAN single point with electric field gradients (20 atoms, 168 k-points): 21 s on 16 vCPUs (Intel Xeon).", "r²SCAN single point (20 atoms, 168 k-points): 14 s on 16 vCPUs (Intel Xeon).", "Together these used 9.3 vCPU-minutes."]}}